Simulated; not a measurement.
{"formula": "Ca3Pt5Zn6", "space_group": "Pmmn", "property": "orbital make-up of the electronic states", "method": {"name": "r²SCAN, with Löwdin's projections of the states", "program": "our DFT code", "known_error": "In our tests on 61 crystals, our DFT code and VASP agreed within 0.05 eV on a centre and 1 point on a share nine times in ten, but another choice of orbitals often changes a share by 10 to 60% of itself, and typically moves a centre by 0.1 eV, or by 0.3 for an early metal's d and 0.7 for a metal's p."}, "notes": ["Our DFT code projects the states on free atoms' orbitals, made orthogonal by Löwdin's method, and our own script averages over energy, so counts and shares are approximate.", "A shell's centre is the mean energy of the middle 80% of its filled states, over all its element's atoms, and its marks are the means around their 10% and 90% points. Its count includes its share of the bonds, so a formally empty shell has one too.", "In our tests against measurement (in arXiv:1505.05245 and arXiv:2007.11150), r²SCAN put the d states of Zn and Cd 1.6 to 3.2 eV too high.", "Energies are from the Fermi level, and states are counted down to −12 eV, or −17 for Zn 3d. A shell may have gaps between its marks, so its centre is a mean and needn't be a level. Weight in a distant band can pull a mark far out, and the centre too.", "Densities of states are of both spins, and are converged to about 5%, except beside narrow peaks and in dips. Those at the Fermi level are averaged over about 0.1 eV, so beside a steep edge they take in its tail.", "The empty d shell of Ca is projected on for the shares, and not for the counts.", "The d shell of Ca is wide enough to take in part of the neighbours' states, so its weight at the Fermi level can be too high.", "These states are calculated without spin–orbit coupling, which would split Pt 5d."], "caution": "Some of these results are doubtful; see the notes after them.", "structure": {"origin_choice": 2, "cell": {"a": 4.238, "b": 12.685, "c": 9.334}, "sites": [["Ca", "2a", 0.25, 0.25, 0.2422], ["Ca", "4e", 0.25, 0.5548, 0.2501], ["Pt", "2a", 0.25, 0.25, 0.7056], ["Pt", "4e", 0.25, 0.1353, 0.9609], ["Pt", "4e", 0.25, 0.59, 0.6335], ["Zn", "2b", 0.25, 0.75, 0.0676], ["Zn", "2b", 0.25, 0.75, 0.4643], ["Zn", "4e", 0.25, 0.0993, 0.52], ["Zn", "4e", 0.25, 0.5677, 0.9111]], "relaxed_in": "r²SCAN", "starting_structure": "a calculated one from the Alexandria database"}, "values": {"filled_shells": {"Pt 5d": {"electrons_per_atom": 9.4, "centre_eV": -3.21, "lower_mark_eV": -5.1, "upper_mark_eV": -2.0}, "Zn 3d": {"electrons_per_atom": 10.0, "centre_eV": -7.36, "lower_mark_eV": -7.7, "upper_mark_eV": -6.8}}, "states_at_the_fermi_level_per_eV_per_atom": 0.37, "mean_states_per_eV_per_atom_in_ranges_from_the_fermi_level": {"−1.5 to 0 eV": 0.33, "−0.3 to 0 eV": 0.29, "0 to 0.3 eV": 0.4, "0 to 1.5 eV": 0.42}, "shares_at_the_fermi_level_percent": {"Pt 5d": 20, "Ca 3d": 18, "Zn 3d": 1, "the rest": 61}, "states_at_the_fermi_level_per_eV_per_atom_of_its_element": {"Ca 3d": 0.32, "Pt 5d": 0.2, "Zn 3d": 0.008}}, "ground_state": {"method": "r²SCAN", "program": "our DFT code", "energy_above_hull_meV_per_atom": 27, "magnetic_order": "none"}, "notes_on_the_results": {"notes": ["Within 1.5 eV of the Fermi level the density of states, per eV and atom and averaged over about 0.1 eV, is highest (0.47) at +1.10 eV. Within 1.5 eV of the Fermi level it is lowest (0.24) at −0.30 eV.", "The rest of the states lies in shells that aren't named, such as most elements' outer s, or in no orbital, as between the atoms. At the Fermi level it is so large that the named shells are a poor description. Most metals' empty p shells aren't projected on, so their neighbours' counts and shares take in part of that weight."]}, "run_times": {"this_property": ["Our DFT code, r²SCAN single point with density of states, 2 runs (28 atoms, 108 k-points, 672-point k-mesh for the density of states): 2.7 to 3.0 min each on 16 vCPUs (Intel Xeon).", "Of these, the runs added for the analysis of the shells (methods run: r²SCAN) used 43 vCPU-minutes.", "Of these, the runs added for the analysis of the Fermi level (methods run: r²SCAN) used 49 vCPU-minutes.", "A calculation may also rest on runs that weren't added for it."]}}